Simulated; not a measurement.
{"formula": "C11H16Cl2HgN4", "space_group": "P-1", "property": "orbital make-up of the electronic states", "method": {"name": "r²SCAN+rVV10, with Löwdin's projections of the states", "program": "our DFT code", "known_error": "In our tests on 61 crystals, our DFT code and VASP agreed within 0.05 eV on a centre and 1 point on a share nine times in ten, but another choice of orbitals often changes a share by 10 to 60% of itself, and typically moves a centre by 0.1 eV, or by 0.3 for an early metal's d and 0.7 for a metal's p."}, "notes": ["Our DFT code projects the states on free atoms' orbitals, made orthogonal by Löwdin's method, and our own script averages over energy, so counts and shares are approximate.", "A shell's centre is the mean energy of the middle 80% of its filled states, over all its element's atoms, and its marks are the means around their 10% and 90% points. Its count includes its share of the bonds, so a formally empty shell has one too.", "What a shell has below the lowest energy that is counted, as in the 2s bands of N, O and F, is left out, so its count can be short.", "Energies are from the valence-band top, and states are counted down to −12 eV, or −17 for Hg 5d. A shell may have gaps between its marks, so its centre is a mean and needn't be a level. Weight in a distant band can pull a mark far out, and the centre too.", "The shares of the highest filled and the lowest empty state are means over any states that are degenerate with them. Those within 0.3 eV can differ, since a flatter band nearby can outweigh that state.", "These states are calculated without spin–orbit coupling, which would split Hg 5d.", "The remaining notes are on the crystal's structure and ground state.", "In a crystal of molecules, the gap in r²SCAN+rVV10 was typically 35 to 45% narrower than by G₀W₀ in our tests."], "caution": "Some of these results are doubtful; see the notes after them.", "structure": {"cell": {"a": 7.539, "b": 9.053, "c": 11.458, "alpha": 67.98, "beta": 71.86, "gamma": 81.11}, "sites": [["N", "2i", 0.0762, 0.4556, 0.2281], ["N", "2i", 0.0817, 0.5975, 0.1279], ["N", "2i", 0.2433, 0.5499, 0.6424], ["N", "2i", 0.3143, 0.4086, 0.7115], ["H", "2i", 0.0187, 0.6729, 0.5737], ["H", "2i", 0.027, 0.4615, 0.617], ["H", "2i", 0.0787, 0.1148, 0.3191], ["H", "2i", 0.1115, 0.7733, 0.8733], ["H", "2i", 0.265, 0.1727, 0.3536], ["H", "2i", 0.3087, 0.6581, 0.8144], ["H", "2i", 0.2399, 0.8396, 0.4425], ["H", "2i", 0.3068, 0.1088, 0.2182], ["H", "2i", 0.2804, 0.9016, 0.5605], ["H", "2i", 0.2487, 0.7075, 0.3068], ["H", "2i", 0.3618, 0.3591, -0.0114], ["H", "2i", 0.331, 0.7897, 0.89], ["H", "2i", 0.3679, 0.6806, 0.1581], ["H", "2i", 0.3281, 0.3594, 0.4307], ["H", "2i", 0.4694, 0.8791, 0.4298], ["H", "2i", 0.4513, 0.8147, 0.2047], ["Hg", "2i", 0.1047, 0.1821, 0.8394], ["C", "2i", 0.0495, 0.5593, 0.6442], ["C", "2i", 0.1875, 0.3418, 0.1862], ["C", "2i", 0.2103, 0.1761, 0.2747], ["C", "2i", 0.1973, 0.5741, 0.021], ["C", "2i", 0.2391, 0.7057, 0.8922], ["C", "2i", 0.2671, 0.4151, 0.0536], ["C", "2i", 0.338, 0.8289, 0.4983], ["C", "2i", 0.3754, 0.6614, 0.5776], ["C", "2i", 0.3878, 0.6998, 0.2417], ["C", "2i", 0.462, 0.413, 0.3922], ["C", "2i", 0.4932, 0.4304, 0.692], ["Cl", "2i", 0.1022, 0.1469, 0.6358], ["Cl", "2i", 0.2305, 0.0186, 0.02]], "relaxed_in": "r²SCAN+rVV10", "starting_structure": "a measured one from the Crystallography Open Database"}, "values": {"filled_shells": {"N 2p": {"electrons_per_atom": 3.2, "centre_eV": -4.42, "lower_mark_eV": -9.4, "upper_mark_eV": -0.3}, "H 1s": {"electrons_per_atom": 0.7, "centre_eV": -4.73, "lower_mark_eV": -8.7, "upper_mark_eV": -2.7}, "Hg 5d": {"electrons_per_atom": 10.0, "centre_eV": -5.07, "lower_mark_eV": -5.6, "upper_mark_eV": -2.7}, "C 2p": {"electrons_per_atom": 2.9, "centre_eV": -4.41, "lower_mark_eV": -8.1, "upper_mark_eV": -0.7}, "Cl 3p": {"electrons_per_atom": 5.6, "centre_eV": -1.25, "lower_mark_eV": -3.7, "upper_mark_eV": -0.4}}, "shares_within_0.3_eV_of_the_valence_band_top_percent": {"C 2p": 52, "N 2p": 32, "Cl 3p": 8, "H 1s": 5, "Hg 5d": 1, "the rest": 1}, "shares_within_0.3_eV_of_the_conduction_band_bottom_percent": {"Cl 3p": 23, "N 2p": 5, "C 2p": 3, "H 1s": 2, "Hg 5d": 1, "the rest": 67}, "shares_of_the_highest_filled_state_percent": {"N 2p": 41, "C 2p": 40, "Cl 3p": 10, "H 1s": 5, "Hg 5d": 1, "the rest": 1}, "shares_of_the_lowest_empty_state_percent": {"Cl 3p": 20, "N 2p": 5, "H 1s": 4, "C 2p": 3, "Hg 5d": 1, "the rest": 68}}, "ground_state": {"method": "r²SCAN+rVV10", "program": "our DFT code", "energy_above_hull_meV_per_atom": 217, "magnetic_order": "none"}, "notes_on_the_results": {"notes": ["The rest of the states lies in shells that aren't named, such as most elements' outer s, or in no orbital, as between the atoms. At the conduction-band bottom it is so large that the named shells are a poor description. Most metals' empty p shells aren't projected on, so their neighbours' counts and shares take in part of that weight.", "The remaining notes are on the crystal's structure and ground state.", "Its volume ends 6% smaller than in the measured structure from which it began. The calculation leaves out thermal and zero-point expansion."]}, "run_times": {"this_property": ["Our DFT code, r²SCAN+rVV10 single point with density of states (68 atoms, 36 k-points, 336-point k-mesh for the density of states): 5.9 min on 16 vCPUs (Intel Xeon)."]}}